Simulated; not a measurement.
{"formula": "Cs2MnH6", "space_group": "P6_3mc", "property": "effective masses", "method": {"name": "r²SCAN without spin–orbit coupling or phonons, as the bare bands' conductivity masses, averaged over each edge's carriers at 300 K", "program": "The DFT code and BoltzTraP2 26.3.1"}, "notes": ["A carrier's mass is the harmonic mean over directions.", "The distance to the next band is the least at one k-point, among the states within 0.1 eV of the edge.", "A density-of-states mass is that of one band with both spins which would hold as many carriers.", "Spin–orbit coupling splits a degenerate valence top, and can make the holes' density-of-states mass lighter.", "The moments are held in their order, which a real crystal may have lost at 300 K. Another order, even of nearly the same energy, can halve or double a heavy mass.", "The remaining notes are on the crystal's structure and ground state.", "r²SCAN can choose the wrong magnetic order, or give one to a crystal that really has none."], "caution": "Some of these results are doubtful; see the notes after them.", "structure": {"cell": {"a": 6.232, "c": 10.071}, "sites": [["Cs", "2a", 0, 0, 0], ["Cs", "2b", "1/3", "2/3", 0.2275], ["Mn", "2b", "1/3", "2/3", 0.8402], ["H", "6c", 0.2022, 0.7978, 0.7541], ["H", "6c", 0.4534, 0.5466, 0.9395]], "relaxed_in": "r²SCAN", "starting_structure": "a calculated one from the Alexandria database"}, "values": {"electron_mass_mₑ": 11, "electron_masses_by_direction_mₑ": {"in the ab plane": 8.6, "along c": 26}, "electron_density_of_states_mass_mₑ": 11, "effective_density_of_conduction_states_at_300_K_per_cm3": 9.4e+20, "conduction_bottom_at": "M", "distance_to_the_next_conduction_band_of_its_spin_eV": 0.0, "distance_to_the_conduction_bottom_of_the_other_spin_eV": 0.2, "hole_mass_mₑ": 8.1, "hole_masses_by_direction_mₑ": {"in the ab plane": 7.9, "along c": 8.7}, "hole_density_of_states_mass_mₑ": 12, "effective_density_of_valence_states_at_300_K_per_cm3": 1e+21, "valence_top_at": "L", "distance_to_the_next_valence_band_of_its_spin_eV": 0.0, "distance_to_the_valence_top_of_the_other_spin_eV": 0.09}, "ground_state": {"method": "r²SCAN", "program": "dft", "energy_above_hull_meV_per_atom": 12, "magnetic_order": "ferromagnetic", "kind_of_order_is_decided_in_this_method": false}, "notes_on_the_results": {"notes": ["Two bands of one spin meet at the valence top, to within 5 meV.", "HSE06 puts the conduction bottom in the other spin, so the electrons' masses may differ from these.", "The remaining notes are on the crystal's structure and ground state.", "The crystal lies 12 meV per atom above another structure of this formula, one built by analogy with a form of Cs₂MnF₆, in space group Fm-3m.", "The magnetic order is undecided, since the lowest states are too close to rank with confidence.", "Without a U, the gap in r²SCAN of a compound with moments on an open d shell can be several times too narrow."], "on_the_method": {"known_error": "We have no test on magnets or on bands as narrow as its electrons' and holes', whose masses depend strongly on the functional, and whose real carriers often hop as small polarons."}}, "run_times": {"this_property": ["r²SCAN single point with band energies, 6 runs (18 atoms, 144 k-points, spin-polarised): from 9 s (bands at 1 k-point) to 62 s (bands at 320 k-points) on 16 vCPUs (Intel Xeon), summing to 3.4 min.", "BoltzTraP2, band interpolation and Boltzmann transport (18 atoms, 20 bands, 140 irreducible k-points): 8 s on 4 vCPUs (AMD EPYC).", "Together these used 55 vCPU-minutes."]}}